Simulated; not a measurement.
{"formula": "CaOs2O6", "space_group": "P-31m", "property": "band gap", "method": {"name": "HSE06, without phonons or spin–orbit coupling", "program": "dft", "known_error": "In our one test on a magnet of a 4d or 5d metal HSE06's gap was about 2 eV wider than the measured one, and in 44 magnetic insulators of 3d metals it missed by 0.7 eV on average."}, "notes": ["Whether the gap is direct is judged in the zone of the magnetic cell, which is twice as large as the crystal's primitive cell and folds its bands.", "Spin–orbit coupling, which is left out, may change this gap.", "The remaining notes are on the crystal's structure and ground state.", "The magnetic orders were compared without spin–orbit coupling, which is strong on Os, and can change which is lowest.", "r²SCAN can choose the wrong magnetic order, or give one to a crystal that really has none."], "structure": {"cell": {"a": 5.237, "c": 4.88}, "sites": [["Ca", "1a", 0, 0, 0], ["Os", "2d", "1/3", "2/3", 0.5], ["O", "6k", 0.3692, 0, 0.2872]], "relaxed_in": "r²SCAN", "starting_structure": "a calculated one from the Open Quantum Materials Database"}, "values": {"band_gap_eV": 2.43, "gap_type": "indirect", "least_direct_gap_eV": 2.57, "band_gap_with_spin_orbit_eV": null}, "ground_state": {"method": "r²SCAN", "program": "dft", "energy_above_hull_meV_per_atom": 6, "band_gap_eV": 1.2, "band_gap_with_spin_orbit_eV": 1.03, "magnetic_order": "antiferromagnetic"}, "notes_on_the_results": {"notes": ["HSE06 with spin–orbit coupling isn't set up here for magnets. The change that the coupling makes in r²SCAN would leave a gap of 2.27 eV, but what it does to this partly filled shell there needn't hold in HSE06."]}, "run_times": {"this_property": ["HSE06 single point with band energies (18 atoms, 48 k-points, bands at 4 k-points, spin-polarised): 49 s on 16 vCPUs (AMD EPYC)."]}}